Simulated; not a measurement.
{"formula": "K3NdAs2S8", "space_group": "C2/c", "property": "band gap", "method": {"name": "HSE06, without phonons or spin–orbit coupling", "program": "our DFT code", "known_error": "In our tests on six semiconductors with 4f electrons in the core, HSE06's gap was narrower than the measured one, mostly an edge of absorption, by 0.35 eV on average and by up to 0.6."}, "notes": ["Real 4f levels can lie within the gap, and absorb light below it.", "Coordinates of k are in the reciprocal axes of the conventional cell.", "The remaining notes are on the crystal's structure and ground state.", "Nd is calculated as trivalent, with its 4f electrons held in the core, so their moment and levels are left out. Its PAW file is pslibrary's, regenerated with an added f projector that was set by agreement with VASP."], "structure": {"cell": {"a": 10.399, "b": 18.656, "c": 8.76, "beta": 116.27}, "sites": [["K", "4a", 0, 0, 0], ["K", "4e", 0, 0.2364, 0.25], ["K", "4e", 0, 0.4965, 0.25], ["Nd", "4e", 0, 0.7433, 0.25], ["As", "8f", 0.2189, 0.379, 0.1067], ["S", "8f", 0.0109, 0.3587, 0.5123], ["S", "8f", 0.1854, 0.1749, 0.6475], ["S", "8f", 0.2006, 0.1701, 0.0607], ["S", "8f", 0.2451, 0.0084, 0.8708]], "relaxed_in": "r²SCAN+rVV10", "starting_structure": "a measured one from the Crystallography Open Database"}, "values": {"band_gap_eV": 2.75, "gap_type": "indirect", "valence_top_at": "zone-boundary point k = (0, 1, 0)", "conduction_bottom_at": "Γ", "least_direct_gap_eV": 2.91, "least_direct_gap_at": "zone-boundary point k = (0, 1, 0)"}, "ground_state": {"method": "r²SCAN+rVV10", "program": "our DFT code", "energy_above_hull_meV_per_atom": 0, "band_gap_eV": 1.99, "magnetic_order_without_4f_moments": "none"}, "run_times": {"this_property": ["Our DFT code, HSE06 single point with band energies (28 atoms, 12 k-points, bands at 3 k-points): 3.4 min on 32 vCPUs (AMD EPYC)."]}}